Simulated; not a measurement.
{"formula": "TiRhIrGe", "space_group": "I-4m2", "property": "plasma frequency and Fermi velocity", "method": {"name": "r²SCAN", "program": "The DFT code and BoltzTraP2 26.3.1", "known_error": "In our tests on 28 metals, its plasma frequencies missed the measured ones by 13% in the median and were mostly too high, most of all in the magnets Fe and FeSn, at 1.7 and 2.6 times the measured."}, "notes": ["BoltzTraP2 interpolated the bands from 851 irreducible k-points. The sums over the Fermi surface are at 300 K, without spin–orbit coupling. The plasma frequency is Drude's, unscreened. All electrons are taken to have one mean free path λ, which isn't calculated. Correlations that make electrons heavier are left out."], "structure": {"cell": {"a": 3.969, "c": 7.226}, "sites": [["Ti", "2a", 0, 0, 0], ["Rh", "2c", 0, 0.5, 0.25], ["Ir", "2d", 0, 0.5, 0.75], ["Ge", "2b", 0, 0, 0.5]], "relaxed_in": "r²SCAN", "starting_structure": "a calculated one from the Alexandria database"}, "values": {"plasma_frequency_eV": 2.58, "rms_fermi_velocity_1e5_m_per_s": 4.59, "resistivity_times_mean_free_path_1e-16_ohm_m2": 39.7, "lowest_plasma_frequency_eV": 1.8, "highest_plasma_frequency_eV": 3.68, "resistivity_times_mean_free_path_along_best_axis_1e-16_ohm_m2": 21.0, "resistivity_times_mean_free_path_along_worst_axis_1e-16_ohm_m2": 71.8}, "ground_state": {"method": "r²SCAN", "program": "dft", "energy_above_hull_meV_per_atom": 20, "magnetic_order": "none"}, "notes_on_the_results": {"notes": ["The plasma frequency is 1.80 eV in the ab plane and 3.68 along c, with a root mean square of 2.58. On their own k-mesh, these sums have 0.17 states per eV and atom at the Fermi level.", "The resistivity times λ is 71.8 × 10⁻¹⁶ Ω m² in the ab plane and 21.0 along c, with a harmonic mean of 39.7."]}, "run_times": {"this_property": ["r²SCAN single point with band energies, 5 runs (4 atoms, 800 k-points): from 13 s (bands at 163 k-points) to 32 s (bands at 851 k-points) on 4 vCPUs (AMD EPYC), summing to 1.7 min.", "BoltzTraP2, band interpolation and Boltzmann transport, 3 runs (4 atoms, 5 bands): from 10 s (301 irreducible k-points) to 14 s (851 irreducible k-points) on 4 vCPUs (AMD EPYC), summing to 35 s.", "Together these used 9.1 vCPU-minutes."]}}